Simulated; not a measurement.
{"material": "P4₂/mnm V₈N(100) on Pm-3m YbPd(110)", "family": "joints between two conductors", "design": {"substrate": "YbPd", "film": "V8N", "fit": 1}, "method": "One abrupt interface between two stoichiometric slabs in vacuum, at 0 K, with the film strained to the substrate. Indices are on the axes of each space group's standard setting. Each crystal was relaxed beforehand in r²SCAN+rVV10 in VASP. The learned potential PET-MAD ranked its faces and endings, and with D3 chose the arrangement, and but for magnetic metals and some other magnets set the film's thinning and inner displacements and each slab's far face, which DFT holds as they are. r²SCAN+rVV10 in our DFT code (PAW, 480 eV, dipole correction) relaxed up to 6 Å on each side of the interface, and the same atoms of each slab alone, for up to three pairs of endings. The values are those of the pair with the highest work of separation less the cost of its two cuts, which is the potential's less what the bare slabs gain in DFT.", "check_against_measurements": {"summary": "The works were compared with published values for 30 pairs. The 6 pairs of solid elements, whose values rest on estimated surface energies, were 0.27 J/m² off (root mean square), but the 24 of a metal on a carbide, nitride or boride, mostly measured as liquid drops and then raised by 28% (the median by which the solid metals' calculated surface energies exceed their liquids' measured surface tensions), were 1.3 J/m² too high on average, and their differences hardly beat predicting none (1.15 against 1.26 J/m²). The work functions of 41 faces, nearly all of elements, were 0.31 eV off, and 0.11 eV too low on average. Works between other compounds, and the distance, are unchecked. About a fifth of the library was added after this comparison: most of its magnets, ordered alloys and semimetals, every crystal of over 24 atoms, and those with Pr, Nd or a noble gas.", "properties": {"work of separation": {"bar": "missed, with an error in a change of 1.18 J/m², against a bar of 0.45 and 1.44 for predicting no change", "least_change_taken_as_resolved": "1.45 J/m²"}, "contact potential": {"bar": "missed, with an error in a change of 0.41 eV, against a bar of 0.30 and 0.82 for predicting no change", "least_change_taken_as_resolved": "0.45 eV"}}}, "warnings": ["Nothing tests how far the two crystals would react in time, or whether this interface could be grown. Other faces, endings or oxygen contents can give very different values."], "substrate": {"formula": "YbPd", "space_group": "Pm-3m", "lattice_lengths_A": [3.39, 3.39, 3.39], "face": "(110)", "cells_in_the_ending": 1, "outer_planes_before_relaxing": "YbPd, YbPd at 2.4 Å", "on_the_relaxed_bare_face": "each element's outermost atom lies at a depth of 0.0 Å for Yb and 0.3 Å for Pd", "bare_work_function_eV": 3.29}, "film": {"formula": "V8N", "space_group": "P4_2/mnm", "lattice_lengths_A": [8.673, 8.673, 2.954], "face": "(100)", "cells_in_the_ending": 1, "outer_planes_before_relaxing": "V₂, V₂ at 0.4 Å, N at 1.4 Å, V₃ at 2.4 Å", "on_the_relaxed_bare_face": "each element's outermost atom lies at a depth of 0.0 Å for V and 1.3 Å for N", "note": "The lattice lengths are the unstrained crystal's, and the bare levels the strained film's.", "bare_work_function_eV": 4.96}, "fit": "2 cells of V₈N(100) on 3 of YbPd(110), with [001] along [1-11], in 48.8 Å² and 84 atoms; the film is strained by −0.6% and −4.3% in the plane and +3.0% along its normal", "values": {"work_of_separation_J_per_m2": 3.24, "shortest_distance_across_A": 2.58, "contact_potential_eV": 1.67}, "standard_errors": {}, "definitions": {"work_of_separation_J_per_m2": "The energy to part the interface into two relaxed slabs, with the film still strained.", "shortest_distance_across_A": "The shortest distance between an atom of the substrate and one of the film.", "contact_potential_eV": "The film's work function less the substrate's, on the bare faces that join."}, "search": ["the learned potential PET-MAD, with D3's dispersion, relaxed 30 placings of 3 pairs of endings, and has a work of separation of 3.19 J/m² for this one", "YbPd ends, before relaxing and in one cell of its face, in YbPd, YbPd at 2.4 Å", "V₈N ends, before relaxing and in one cell of its face, in V₂, V₂ at 0.4 Å, N at 1.4 Å, V₃ at 2.4 Å", "the potential has no spin, and was given Ca in place of Yb"], "other_endings": ["in the same DFT with V₈N ending in V₂, V₂ at 2.0 Å, V₂ at 2.2 Å (the cut goes through a plane of V₄, and leaves it partly filled, with V₂), which ranks 0.72 J/m² behind: contact potential +0.67 eV and work of separation 2.75 J/m², with a bare work function of 3.95 eV for V₈N and V–Pd nearest across (its joined cell's furthest atom, of Pd, moved 1.66 Å; less sure, for a rearranged joined cell)", "in the same DFT with V₈N ending in V₂, N at 1.0 Å, V₃ at 2.0 Å, V at 2.4 Å (the cut goes through a plane of V₃, and leaves it partly filled, with V₂), which ranks 1.05 J/m² behind: contact potential +0.73 eV and work of separation 2.46 J/m², with a bare work function of 4.02 eV for V₈N and V–Pd nearest across (its joined cell's furthest atom, of Pd, moved 1.98 Å; less sure, for a rearranged joined cell)"], "bonding": "shortest distance across 2.58 Å (V–Pd, the film's atom first); contacts within 1.17 times their covalent radii and 0.7 Å of both atoms' shortest: V–Pd 22.6 per nm² at 2.58–3.11 Å, V–Yb 18.5 per nm² at 2.98–3.24 Å", "structure": {"cell_A": [[3.39, 4.794, 0.0], [-6.78, 4.794, 0.0], [0.0, 0.0, 38.4]], "symbols": "Yb Pd Yb Pd Yb Pd Yb Pd Yb Pd Yb Pd Yb Pd Yb Pd Yb Pd Yb Pd Yb Pd Yb Pd Yb Pd Yb Pd Yb Pd V V V V N V V V V V V V V N V V V V V V V V N V V V V V V V V N V V V V V V V V N V V V V V V V V N V V V V", "substrate_atoms": 30, "positions_from_the_learned_potential_A": [[-3.39, 4.8, 7.04], [-1.7, 7.19, 7.48], [-3.39, 7.19, 9.77], [-1.7, 4.8, 9.57], [-3.39, 4.79, 12.24], [-1.69, 7.19, 12.24], [-3.37, 7.2, 14.62], [-1.67, 4.82, 14.66], [-3.46, 5.2, 17.2], [-1.28, 7.33, 17.63], [3.39, 4.8, 7.04], [1.69, 2.4, 7.48], [-0.0, 2.4, 9.77], [-5.09, 4.8, 9.57], [0.0, 0.0, 12.24], [1.69, 2.4, 12.24], [0.01, 2.31, 14.87], [-5.1, 4.78, 14.74], [-3.54, 9.21, 17.3], [1.06, 2.24, 17.95], [-0.0, 4.8, 7.04], [-1.7, 2.4, 7.48], [-3.39, 2.4, 9.77], [1.69, 4.8, 9.57], [-0.0, 4.79, 12.24], [-1.69, 2.4, 12.24], [-3.36, 2.46, 14.84], [1.66, 4.77, 14.68], [-0.05, 4.77, 17.13], [-1.75, 2.34, 17.7], [-5.43, 4.96, 31.36], [0.73, 2.4, 30.94], [-1.74, 2.35, 30.89], [-2.58, 4.75, 30.75], [-4.35, 4.2, 30.02], [-4.24, 5.92, 28.94], [-0.05, 1.16, 28.87], [-0.84, 3.52, 28.78], [-3.28, 3.44, 28.56], [1.0, 2.22, 26.86], [-5.08, 4.72, 26.63], [-2.61, 4.77, 26.53], [-1.7, 2.33, 26.5], [-0.08, 2.98, 25.5], [-0.16, 1.24, 24.49], [-4.33, 5.98, 24.46], [-3.55, 3.64, 24.35], [-1.15, 3.74, 24.11], [-5.37, 4.92, 22.45], [0.68, 2.44, 22.19], [-1.8, 2.4, 22.08], [-2.7, 4.83, 22.06], [-4.29, 4.17, 21.02], [-4.34, 5.98, 20.2], [-0.13, 1.16, 20.01], [-0.85, 3.54, 19.94], [-3.21, 3.43, 19.64], [-3.73, 7.36, 31.36], [2.43, 4.8, 30.94], [-0.04, 4.75, 30.89], [-0.89, 7.14, 30.75], [-2.66, 6.6, 30.02], [-2.55, 8.32, 28.94], [1.65, 3.55, 28.87], [0.85, 5.92, 28.78], [-1.59, 5.84, 28.56], [2.69, 4.62, 26.86], [-3.38, 7.12, 26.63], [-0.92, 7.16, 26.53], [-0.01, 4.73, 26.5], [1.61, 5.38, 25.5], [1.54, 3.63, 24.49], [-2.63, 8.38, 24.46], [-1.86, 6.03, 24.35], [0.54, 6.14, 24.12], [-3.68, 7.33, 22.46], [2.38, 4.84, 22.2], [-0.11, 4.79, 22.09], [-1.01, 7.23, 22.07], [-2.63, 6.57, 21.03], [-2.61, 8.38, 20.19], [1.62, 3.63, 20.05], [0.83, 5.92, 19.98], [-1.58, 5.81, 19.67]], "relaxed_positions_A": [[-3.39, 4.8, 7.04], [-1.7, 7.19, 7.48], [-3.39, 7.19, 9.77], [-1.7, 4.8, 9.57], [-3.39, 4.79, 12.24], [-1.69, 7.19, 12.24], [-3.37, 7.2, 14.63], [-1.69, 4.81, 14.64], [-3.48, 5.22, 17.18], [-1.29, 7.32, 17.49], [3.39, 4.8, 7.04], [1.69, 2.4, 7.48], [-0.0, 2.4, 9.77], [-5.09, 4.8, 9.57], [0.0, 0.0, 12.24], [1.69, 2.4, 12.24], [0.0, 2.31, 14.82], [-5.09, 4.78, 14.73], [-3.53, 9.2, 17.26], [1.1, 2.25, 17.77], [-0.0, 4.8, 7.04], [-1.7, 2.4, 7.48], [-3.39, 2.4, 9.77], [1.69, 4.8, 9.57], [0.0, 4.79, 12.24], [-1.69, 2.4, 12.24], [-3.37, 2.46, 14.81], [1.67, 4.77, 14.67], [-0.07, 4.75, 17.07], [-1.74, 2.32, 17.55], [-5.43, 4.96, 31.28], [0.73, 2.4, 30.85], [-1.73, 2.35, 30.81], [-2.58, 4.75, 30.66], [-4.35, 4.2, 29.93], [-4.24, 5.92, 28.86], [-0.04, 1.16, 28.79], [-0.84, 3.52, 28.7], [-3.28, 3.44, 28.48], [1.0, 2.22, 26.78], [-5.08, 4.72, 26.55], [-2.61, 4.77, 26.44], [-1.7, 2.33, 26.42], [-0.08, 2.98, 25.41], [-0.16, 1.24, 24.42], [-4.32, 5.98, 24.36], [-3.56, 3.64, 24.26], [-1.16, 3.75, 24.04], [-5.39, 4.93, 22.34], [0.67, 2.45, 22.12], [-1.78, 2.4, 22.0], [-2.69, 4.83, 21.95], [-4.3, 4.18, 20.91], [-4.38, 6.0, 20.1], [-0.13, 1.18, 19.9], [-0.81, 3.53, 19.84], [-3.19, 3.44, 19.55], [-3.73, 7.36, 31.28], [2.43, 4.8, 30.85], [-0.04, 4.75, 30.81], [-0.88, 7.14, 30.66], [-2.66, 6.6, 29.93], [-2.55, 8.32, 28.86], [1.65, 3.55, 28.79], [0.85, 5.92, 28.7], [-1.58, 5.84, 28.48], [2.69, 4.62, 26.78], [-3.38, 7.12, 26.55], [-0.92, 7.16, 26.44], [-0.01, 4.73, 26.42], [1.61, 5.38, 25.41], [1.54, 3.64, 24.42], [-2.63, 8.38, 24.36], [-1.87, 6.04, 24.26], [0.53, 6.15, 24.04], [-3.7, 7.34, 22.33], [2.36, 4.85, 22.13], [-0.09, 4.79, 22.01], [-0.99, 7.22, 21.93], [-2.64, 6.58, 20.91], [-2.63, 8.4, 20.09], [1.6, 3.64, 19.94], [0.86, 5.9, 19.86], [-1.57, 5.81, 19.56]], "largest_force_eV_per_A": 0.048}, "run_times": ["structure search with the learned potential PET-MAD and D3 (84 atoms): 210 s on 16 vCPUs (AMD EPYC).", "r²SCAN+rVV10 relaxation of a slab in our DFT code, 5 runs (30 to 84 atoms): 228 to 4,090 s each on 16 vCPUs (AMD EPYC, Intel Xeon).", "r²SCAN+rVV10 single point of a slab in our DFT code, 4 runs (30 to 84 atoms): 115 to 1,813 s each on 16 vCPUs (AMD EPYC, Intel Xeon).", "r²SCAN+rVV10 relaxation of a slab in our DFT code, 3 runs (54 atoms): 95 to 139 s each on 16 vCPUs (Intel Xeon).", "r²SCAN+rVV10 single point of a slab in our DFT code, 3 runs (54 atoms): 114 to 123 s each on 16 vCPUs (Intel Xeon)."]}